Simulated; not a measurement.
{"formula": "La2SbTe", "space_group": "R-3m", "property": "Bader charges", "method": {"name": "r²SCAN+rVV10, with Bader's analysis of the density", "program": "our DFT code", "known_error": "In our tests on over 100 crystals, our DFT code's and VASP's mean charges of an element differed by 0.01 e in the median, and by about 0.3 e at most, in perchlorates, where our DFT code's match a calculation with all the electrons."}, "notes": ["A Bader charge is not an oxidation state: in a salt it's usually smaller, and in an alloy it also counts how the atoms share the space.", "Our own script averages the atoms' charges, and gives any maximum of the density on a bond between two like atoms of a non-metal or metalloid to those atoms.", "Electrons between the atoms, as in an electride, count as an atom's unless the density has a maximum there.", "The values leave out spin–orbit coupling."], "structure": {"cell": {"a": 4.596, "c": 22.504}, "sites": [["La", "6c", 0, 0, 0.2528], ["Sb", "3a", 0, 0, 0], ["Te", "3b", 0, 0, 0.5]], "relaxed_in": "r²SCAN+rVV10", "starting_structure": "a calculated one from the Alexandria database"}, "values": {"mean_charges_e": {"La": 1.55, "Sb": -1.71, "Te": -1.4}, "mean_basin_volumes_Å3": {"La": 24.6, "Sb": 44.1, "Te": 43.8}}, "ground_state": {"method": "r²SCAN+rVV10", "program": "our DFT code", "energy_above_hull_meV_per_atom": 0, "magnetic_order": "none"}, "run_times": {"this_property": ["Our DFT code, r²SCAN+rVV10 single point with Bader charges (4 atoms, 1,728 k-points): 33 s on 4 vCPUs (AMD EPYC)."]}}